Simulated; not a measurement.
{"title": "Selective deposition: the packing of a layer of IMe [1,3-dimethylimidazol-2-ylidene] on bare Mo(110)", "series": [{"series": "Selective deposition: a layer of IMe [1,3-dimethylimidazol-2-ylidene] on each surface", "what_changes": "the surface"}, {"series": "Selective deposition: a layer of each inhibitor on bare Mo(110)", "what_changes": "the inhibitor"}], "layer": "a layer of C₅H₇N₂ from IMe, held by C–Mo and N–Mo bonds", "equation": "IMe → C₅H₇N₂* + ½ H₂", "notation": "A star marks what is bound to the surface.", "method": {"slab": "The slab was cut from the bulk crystal, with 4 atomic layers. The lowest 2 are held at the bulk's places. Its pattern was then repeated in a wider cell. For this record DFT relaxed all but the 44 held atoms of the slab's 88 (Mo₈₈), in a periodic cell of 12.96 by 13.34 Å at 117° (1.54 nm²) that is 25 Å high.", "dft": "Plane-wave PAW DFT, with a cutoff of 510 eV (around which the plane waves fade out), a 2×2 mesh of k-points shifted from Γ by 0.5 and 0.5 of a step, Gaussian smearing of 0.2 eV and a dipole correction. Each gas is one molecule in a box, at the same cutoff. Structures were converged on r²SCAN+rVV10's own forces, nearly always to 0.04 eV/Å, and to 0.1 unless a doubt says otherwise, by our optimiser, in which a learned potential only chooses the next point. Each energy is then a single point with a search for lower electronic states, magnetic ones included. The values in optB88-vdW, rev-vdW-DF2 and RPBE are such single points on r²SCAN+rVV10's structures, and not those methods' own minima or saddles. RPBE has no dispersion term, so can put a state that dispersion binds, as it does a large adsorbed molecule, far too high.", "form": "Its form is the product of a first reaction on the clean face: scission of one of its C–H bonds. Our rule on r²SCAN+rVV10's rates picked it as the likeliest to last, of the forms that were calculated. The hydrogen that it leaves on the face is taken to go as H₂, with no barrier calculated. The fragment may well go on to lose more, which this layer leaves out.", "search": "Molecules were added one at a time, from 501 starts in all, which the potential PET-MAD (PET-MAD-S 1.6, learned from r²SCAN without spin), with D3(BJ) added, relaxed and ranked. The molecules could change their sites, and evenly spaced starts were tried too. The best were also annealed from 450 K with a second learned potential. At each listed coverage DFT took a few steps from the best few of each search, and relaxed the lowest. A lower packing may exist."}, "known_errors": ["This method's transition states missed our check against measurements: r²SCAN+rVV10 put 18 of 19, mostly of small molecules on silicon and metals, lower against the gas than experiments do, and was off by 0.38 eV on average (76% of their mean size, or 3.7 decades in a rate at 250 °C), and rev-vdW-DF2 by 0.30 eV (59%). A second check judged r²SCAN+rVV10's mean errors by pass marks that we fixed beforehand. Its measurements are mostly of small molecules, and its desorptions mostly of weakly bound ones, near 200 K. The 55 free-energy barriers to desorption from metals were 22% off, mostly too high, which passes, but is no better than guessing one value for all (rev-vdW-DF2 was 30% off, mostly too low, and misses). Without Au and Ag r²SCAN+rVV10's error is 32%, which would miss. The 31 on bare oxides and graphite were 18% off, which passes (rev-vdW-DF2 was 29% off, and misses). The 20 prefactors of desorption were 1.5 decades off, mostly too high, which only just passes, but is no better than guessing one value for all. The 16 free-energy barriers to a first reaction on metals were 26% off, mostly too low, which misses (rev-vdW-DF2 was 26% off, mostly too low, and misses). The 14 free-energy barriers to a layer's decomposition on metals were 51% off, mostly too high, which misses, and is no better than guessing one value for all (rev-vdW-DF2 was 50% off, and misses). The worst was four times too high, in a perfect layer that left its fragments no free site, and 3 more layers gave no value. The 10 chances that a precursor reacts at a collision were 4.2 decades off, too high in 8, which misses, and is no better than guessing one value for all (rev-vdW-DF2 was 4.0 decades off, too high in 8, and misses). About half of those references are our estimates from the dose that saturates a face, whereas the calculation is for its best site. The 12 chances that H₂ or CH₄ reacts at a collision with a metal were 1.6 decades off, too high in 12, which passes (rev-vdW-DF2 was 1.0 decades off, too high in 10, and passes). The 43 full layers' densities were 27% off, which misses. On metals the outcome was right for 42 of 43 molecules that react on heating, and 18 of 27 that leave whole, which misses. Another 5 of its slowest cases hadn't ended. No rate was checked for a precursor of Mo, Ru or Hf, on a native oxide, or for any precursor on a layer.", "Of 30 random early layers that were searched again, twice as hard and from another seed, 28 (nine on conductors) were compared in r²SCAN+rVV10, as the other two had since been given another form. The full layer's count changed in 10 (36%), by one molecule in seven and by two in three, so its density is rough. At the same coverage the mean energy of adding moved by 0.05 eV on average (4% of its mean size), either way. The first molecule's moved by over 0.1 eV in five, and by 0.69 eV (32%) at most.", "Every molecule takes one form, that of the first on the clean face, and counts only if it lies about as close to the face as that. Later reactions, such as further bonds to the face or cross-links, are left out, as are the barriers to adding each molecule. The cell holds a whole number of molecules, so the density comes in steps of 0.65 per nm². A real layer has disorder and gaps that so small a cell can't show.", "Energies are electronic ones, extrapolated to no smearing, with no zero-point, thermal or entropy terms and no spin–orbit coupling. They hold for this slab and coverage, and the slab's size wasn't varied for this case.", "These are calculated steps on ideal slabs, and no forecast of whether or where a film grows, even where the methods agree. A rule that we built on such steps called 22 of 50 published cases of selective deposition rightly (44%), where always saying “no selectivity” gets 25."], "coverages": {"about": "An energy of adding is the equation's, for each molecule that was added since the row before, and is negative where that is favourable. Heights are those of each molecule's top atom above the clean face's four highest heavy atoms. The hidden share and the widest opening (a circle's diameter) are of the molecules' van der Waals spheres, seen from straight above. The spacing is the mean distance to the nearest molecule's foot. Charges are Bader's, for each molecule's largest fragment. All but the energies are r²SCAN+rVV10's.", "in_order": [{"molecules": 0, "per_nm2": 0.0, "dipole_e_Å": 0.1, "work_function_eV": 4.76}, {"molecules": 1, "per_nm2": 0.7, "energy_of_adding_eV": {"r²SCAN+rVV10": -3.37, "rev-vdW-DF2": -3.12, "optB88-vdW": -2.92, "RPBE": -1.25}, "bonds_to_the_face": {"C–Mo": {"for_each_molecule": 8.0, "mean_Å": 2.38}, "N–Mo": {"for_each_molecule": 2.0, "mean_Å": 2.15}}, "heights_Å": [4.2], "spacing_Å": 13.0, "hidden_share": 0.24, "widest_opening_Å": 8.6, "charge_e": -1.39, "dipole_e_Å": 0.79, "work_function_eV": 3.94}, {"molecules": 2, "per_nm2": 1.3, "bonds_to_the_face": {"C–Mo": {"for_each_molecule": 8.0, "mean_Å": 2.38}, "N–Mo": {"for_each_molecule": 2.0, "mean_Å": 2.16}}, "heights_Å": [4.2, 4.2], "spacing_Å": 6.5, "hidden_share": 0.49, "widest_opening_Å": 6.1, "charge_e": -1.47, "dipole_e_Å": 1.32, "work_function_eV": 3.31}, {"molecules": 3, "per_nm2": 2.0, "bonds_to_the_face": {"C–Mo": {"for_each_molecule": 8.7, "mean_Å": 2.4}, "N–Mo": {"for_each_molecule": 2.0, "mean_Å": 2.15}}, "heights_Å": [4.2, 4.2, 4.2], "spacing_Å": 6.6, "hidden_share": 0.72, "widest_opening_Å": 3.8, "charge_e": -1.58, "dipole_e_Å": 1.7, "work_function_eV": 2.85}, {"molecules": 4, "per_nm2": 2.6, "is": "the full layer", "bonds_to_the_face": {"C–Mo": {"for_each_molecule": 7.5, "mean_Å": 2.4}, "N–Mo": {"for_each_molecule": 1.5, "mean_Å": 2.15}}, "heights_Å": [4.2, 4.2, 4.3, 5.2], "spacing_Å": 5.5, "hidden_share": 0.88, "widest_opening_Å": 1.5, "charge_e": -1.41, "dipole_e_Å": 2.11, "work_function_eV": 2.35}, {"molecules": 5, "per_nm2": 3.3, "is": "one more than the full layer", "bonds_to_the_face": {"C–Mo": {"for_each_molecule": 5.8, "mean_Å": 2.39}, "N–Mo": {"for_each_molecule": 0.8, "mean_Å": 2.13}}, "heights_Å": [4.1, 4.2, 5.2, 5.3, 5.6], "spacing_Å": 4.9, "hidden_share": 0.95, "widest_opening_Å": 1.0, "charge_e": -1.1, "dipole_e_Å": 2.48, "work_function_eV": 1.93}]}, "full_layer": {"criterion": "By our own criterion the layer is full once further molecules would each gain over 2.0 eV less than the first, on average. That is, roughly and within bounds of our own, how much more weakly a molecule could bind and still be taken up and stay at 200 °C.", "molecules": 4, "per_nm2": 2.6, "count_by_each_method_among_the_listed_coverages": {"r²SCAN+rVV10": 4, "rev-vdW-DF2": 4, "optB88-vdW": 4, "RPBE": 4}}, "values": [{"quantity": "the energy of adding the first molecule", "eV": {"r²SCAN+rVV10": -3.37, "rev-vdW-DF2": -3.12, "optB88-vdW": -2.92, "RPBE": -1.25}, "agreement": "The slab's 3 methods with dispersion agree on the sign, and span 0.45 eV, or 13% of r²SCAN+rVV10's value. RPBE, without dispersion, has the same sign as r²SCAN+rVV10."}, {"quantity": "the mean energy of adding a molecule, up to the full layer", "eV": {"r²SCAN+rVV10": -2.8, "rev-vdW-DF2": -2.56, "optB88-vdW": -2.42, "RPBE": -0.61}, "agreement": "The slab's 3 methods with dispersion agree on the sign, and span 0.38 eV, or 14% of r²SCAN+rVV10's value. RPBE, without dispersion, has the same sign as r²SCAN+rVV10."}], "notes": ["On a 3×3 mesh of k-points, r²SCAN+rVV10 moves the first molecule's energy by -0.01 eV (0%).", "On a 3×3 mesh of k-points, r²SCAN+rVV10 moves the full layer's mean energy by +0.01 eV (0%)."], "structure": {"about": "The full layer as r²SCAN+rVV10 relaxed it, in Å, without the hydrogens on carbon. The vacuum lies along +z.", "cell_in_the_plane": [[12.96, 0.0], [-6.1, 11.86]], "molecules": ["C 6.12 5.07 14.58; N 5.66 6.42 14.77; C 6.54 7.54 14.79; C 5.71 8.74 14.80; N 4.31 8.25 14.72; C 3.48 8.54 15.89; C 4.38 6.85 14.28", "C 2.65 1.89 14.57; N 3.16 0.55 14.77; C 2.32 -0.61 14.76; C 3.21 -1.77 14.72; N 4.59 -1.21 14.76; C 5.26 -1.47 16.04; C 4.46 0.17 14.30", "C 9.49 5.28 14.41; N 10.91 5.06 14.70; C 11.52 3.72 14.56; C 12.99 4.00 14.63; N 13.12 5.49 14.73; C 13.70 6.01 15.96; C 11.85 6.08 14.30", "C 7.70 0.41 14.52; N 8.92 0.60 15.26; C 9.01 0.98 16.58; C 10.33 0.92 16.91; N 11.00 0.49 15.79; C 12.41 0.30 15.73; C 10.15 0.30 14.71"], "atoms_of_the_face_that_they_are_bonded_to": "Mo 6.13 6.48 12.67; Mo 4.20 11.36 12.68; Mo 3.83 8.65 12.64; Mo 3.35 5.89 12.67; Mo 7.99 1.63 12.61; Mo 1.51 10.83 12.59; Mo 0.81 5.42 12.72; Mo 5.69 3.79 12.62; Mo 5.38 1.13 12.61; Mo -1.15 10.23 12.70; Mo -1.41 7.54 12.69; Mo -1.99 4.83 12.58; Mo 3.09 3.24 12.61; Mo 2.61 0.55 12.68; Mo -3.84 9.67 12.72; Mo 8.85 6.99 12.60; Mo 8.37 4.28 12.57; Mo 0.31 2.81 12.63; Mo 6.53 9.16 12.75; Mo 10.67 2.15 12.66"}, "run_times": ["search for a layer's packing with the learned potential PET-MAD and D3(BJ), 7 runs (102 to 186 atoms): 160 to 1,080 s each on 32 vCPUs (AMD EPYC, Intel Xeon).", "r²SCAN+rVV10 relaxation, with the learned potential PET-MAD choosing the steps, 3 runs (88 to 130 atoms): 90 to 260 s each on 16 vCPUs (AMD EPYC, Intel Xeon).", "r²SCAN+rVV10 single point, with a search for lower electronic states, 11 runs (88 to 186 atoms): 691 to 2,000 s each on 16 vCPUs (AMD EPYC, Intel Xeon).", "anneals by molecular dynamics, and relaxations with a learned potential, and not DFT, 7 runs (102 to 186 atoms): 138 to 178 s each on one shared H100.", "r²SCAN+rVV10 start of a relaxation, with the learned potential PET-MAD choosing the steps, 35 runs (102 to 186 atoms): 178 to 736 s each on 16 vCPUs (AMD EPYC, Intel Xeon).", "r²SCAN+rVV10 relaxation of a molecule in the DFT code, with the learned potential PET-MAD choosing the steps, 2 runs (2 to 15 atoms): 13 to 38 s each on 8 vCPUs (AMD EPYC, Intel Xeon).", "r²SCAN+rVV10 single point of a molecule in the DFT code, with a search for lower electronic states, 2 runs (2 to 15 atoms): 14 to 89 s each on 8 vCPUs (AMD EPYC, Intel Xeon).", "search for a layer's weakest molecule with the learned potential PET-MAD and D3(BJ) (144 atoms): 37 s on 16 vCPUs (AMD EPYC).", "rev-vdW-DF2 single point, with a search for lower electronic states, 6 runs (88 to 158 atoms): 443 to 796 s each on 16 vCPUs (AMD EPYC, Intel Xeon).", "optB88-vdW single point, with a search for lower electronic states, 6 runs (88 to 158 atoms): 398 to 481 s each on 16 vCPUs (AMD EPYC).", "RPBE single point, with a search for lower electronic states, 6 runs (88 to 158 atoms): 369 to 1,186 s each on 16 vCPUs (AMD EPYC, Intel Xeon).", "rev-vdW-DF2 single point of a molecule in the DFT code, with a search for lower electronic states, 2 runs (2 to 15 atoms): 14 to 24 s each on 8 vCPUs (AMD EPYC).", "optB88-vdW single point of a molecule in the DFT code, with a search for lower electronic states, 2 runs (2 to 15 atoms): 14 to 25 s each on 8 vCPUs (AMD EPYC).", "RPBE single point of a molecule in the DFT code, with a search for lower electronic states, 2 runs (2 to 15 atoms): 7 to 17 s each on 8 vCPUs (AMD EPYC).", "r²SCAN+rVV10 single point, with a search for lower electronic states, 2 runs (102 to 144 atoms): 615 to 742 s each on 32 vCPUs (AMD EPYC)."]}